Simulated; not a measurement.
{"step": "PF2O* → PFO* + F*", "face": "Rh(111)", "about": "Part of a network of reactions for the thermal atomic layer deposition of Rh on itself. The slab was cut from the crystal at rev-vdW-DF2's lattice (a = 3.811 Å), and is 6.6 Å thick, with its lowest 50% of atoms held. In rev-vdW-DF2's tests of this slab with Cl, CO and an adatom, a finer k-mesh than the energies' moved an energy of adsorption by up to 0.01 eV (0.6%), a wider cell (where the site was the same) by 0.04 eV (2.1%), and more held layers by 0.06 eV (3.0%), where the percentages are of those energies' mean size. The clean slab has no moment in rev-vdW-DF2, but r²SCAN+rVV10 has a magnetic state that is 3 meV an atom lower, which isn't used.", "method": "Plane-wave PAW DFT in our DFT code. rev-vdW-DF2 made the structures and vibrations, from starts that learned potentials proposed, and r²SCAN+rVV10, optB88-vdW and RPBE are single points on those structures. optB88-vdW is close kin to rev-vdW-DF2, so their agreement shows little, and RPBE has no dispersion, so it binds large fragments too weakly. A star marks what is adsorbed. Each fragment is alone in its cell on a clean face, where a film that grows is crowded and rough. Energies are electronic, with no zero-point energy unless they say so. The slab is Rh64, with its lowest 32 atoms held, in a cell of 1.01 nm² by 22.5 Å, with a dipole correction. Its k-mesh is 2×2 shifted for structures and 3×3 shifted for energies, which are extrapolated from a Gaussian smearing of 0.2 eV. Each energy had a search for lower electronic states. rev-vdW-DF2's also tested for a magnet, and the other methods have spin only where it found one. Wavenumbers are with the slab held still, so by the reduced mass the stretch of a bond to one of its atoms is too low, by up to about half where that atom is much the lighter. Reactants and products are each at their lowest found, and apart, from runs that aren't among those timed here. Atoms count as bonded within 1.22 times the sum of their covalent radii plus 0.1 Å, and hollows of different stacking aren't told apart.", "search": "The learned potential PET-MAD began 18 scans and 40 guesses with the bonds half made, and refined the lowest, which it also tried at 24 other places. Another learned potential climbed from 32 copies of the lowest tops. DFT tried 3 of the lowest paths, and a lower one may exist. Moves between sites and conformers are taken to be faster than the step. One calculator jumped between all these structures, which is the likely cause of any warning on its trajectory's energy.", "known_errors": ["Against 15 barriers of small molecules on Ru, Rh, Ir and NiAl, derived from measurements (three are those of functionals that match molecular beams, one of them RPBE), the mean absolute error was 0.41 eV (46% of the mean size) in rev-vdW-DF2, 0.50 (55%) in r²SCAN+rVV10, 0.35 (39%) in optB88-vdW and 0.16 (18%) in RPBE. On average rev-vdW-DF2 put the 7 from the gas 0.56 eV (77%) too low, the 5 splittings on the surface 0.29 eV (31%) too low and the 3 recombinations 0.28 eV (22%) too high. In rev-vdW-DF2, 29 differences between them of over 0.2 eV (0.87 on average) were 58% off, and 86% had the right sign. So rev-vdW-DF2 missed our pass mark (0.2 eV and 25%, with differences under 50% off and 85% right in sign). RPBE met it. Trends between faces are barely tested. No measured case had a halogen, a precursor or a large ligand, or was on Mo or a silicide.", "A random 162 steps were searched again on PET-MAD alone, about three times as hard and from another seed. In rev-vdW-DF2 its top was over 0.1 eV lower (about 14% of a typical barrier) in 24, and that much higher in 11. Only 10 of the lower ones were converged saddles that lead to the products, and those were at most 0.5 eV lower.", "As a test of the program alone, VASP made r²SCAN+rVV10 single points on the same structures for 1099 steps of smaller fragments without spin. Its barriers differed from our DFT code's by a mean 0.004 eV (0.6% of their mean size), and by at most 0.03."], "outcome": "The top is a saddle that was converged on DFT's forces, with a negative curvature along its mode. DFT relaxations from its two sides gave the structures before and after it. Those could stop at 0.05 eV/Å, so either may be a shelf and no true minimum.", "top_above_the_reactants_eV": {"rev-vdW-DF2": 1.16, "r²SCAN+rVV10": 1.19, "optB88-vdW": 1.2, "RPBE": 1.27, "range": "0.11 eV, 9% of their mean size (0.04 eV without RPBE)"}, "reaction_energy_eV": {"rev-vdW-DF2": 0.55, "r²SCAN+rVV10": 0.48, "optB88-vdW": 0.59, "RPBE": 0.69, "range": "0.21 eV, 36% of their mean size (0.11 eV without RPBE)", "signs": "agree"}, "rates": {"about": "By transition-state theory, at kT/h over the highest in free energy of the top and the two sides, with no tunnelling, diffusion or count of equivalent paths. Where two fragments meet, a constant is per site, and is to be multiplied by both coverages. The adsorbate's atoms vibrate harmonically on a rigid slab, with imaginary modes and those under 50 cm⁻¹ raised to that, which understates the entropy of what is loosely bound.", "°C": [200, 300, 400], "forward": {"rev-vdW-DF2_zero_point_change_to_the_top_eV": -0.04, "rev-vdW-DF2_prefactor_over_the_top_at_300_°C_per_s": "3.2e+12", "log10_rate_constant_per_s": {"rev-vdW-DF2": [0.5, 2.7, 4.2], "r²SCAN+rVV10": [0.3, 2.4, 4.0], "optB88-vdW": [0.2, 2.4, 3.9], "RPBE": [-0.7, 1.7, 3.3], "range": [1.2, 1.0, 0.9], "range_without_RPBE": [0.3, 0.3, 0.3]}}, "backward": {"rev-vdW-DF2_zero_point_change_to_the_top_eV": 0.0, "rev-vdW-DF2_prefactor_over_the_top_at_300_°C_per_s": "2.7e+12", "log10_rate_constant_per_s": {"rev-vdW-DF2": [5.9, 7.0, 7.8], "r²SCAN+rVV10": [4.9, 6.2, 7.1], "optB88-vdW": [5.9, 7.0, 7.8], "RPBE": [6.2, 7.3, 8.0], "range": [1.3, 1.1, 0.9], "range_without_RPBE": [1.0, 0.8, 0.7]}}}, "in_rev-vdW-DF2": {"apart": {"PF2O*": "O to 1 Rh; P to 2 Rh", "F*": "F to 3 Rh", "PFO*": "O to 1 Rh; P to 3 Rh"}, "along_the_path": {"before": {"eV_against_the_top_on_the_structures_mesh": -1.13, "parting_P2–F3_Å": 1.58, "bonded": "O to 1 Rh; P to 2 Rh"}, "top": {"eV_against_the_top_on_the_structures_mesh": 0.0, "parting_P2–F3_Å": 2.25, "bonded": "O to 1 Rh; P to 3 Rh; F to 1 Rh"}, "after": {"eV_against_the_top_on_the_structures_mesh": -0.44, "parting_P2–F3_Å": 3.32, "bonded": "O to 1 Rh; P to 3 Rh; F to 3 Rh"}}, "at_the_top": {"bonds_to_the_slab_Å": {"O1–Rh(s)": [2.19], "P2–Rh(s)": [2.21, 2.32, 2.62], "F3–Rh(s)": [2.09]}, "own_bonds_Å": {"O1–P2": 1.53, "P2–F4": 1.57}, "bader_charge_e": -0.57, "bader_charges_e": {"O1": -1.26, "P2": 2.08, "F3": -0.61, "F4": -0.78}, "work_function_eV": {"clean": 5.43, "with_it": 5.98}, "d_band_centre_of_the_bonded_atoms_when_clean_eV": -1.77, "largest_move_of_a_slab_atom_Å": 0.16, "wavenumbers_cm-1": "169i 73 110 152 178 210 252 280 397 461 829 1017", "structure_Å": "O1 0.00 0.00 2.19; P2 0.11 -1.48 1.81; F3 -2.09 -1.87 2.12; F4 0.25 -2.31 3.14; Rh(s) -0.02 0.45 0.04; Rh(s) -1.42 -1.98 0.15; Rh(s) 1.39 -1.98 0.07"}}, "run_times": ["a search for a fragment's poses with the learned potential PET-MAD (68 atoms): 566 s on 16 vCPUs (AMD EPYC).", "a search for a step's saddles with the learned potential PET-MAD (68 atoms): 444 s on 16 vCPUs (AMD EPYC).", "rev-vdW-DF2 search for a saddle and its ends in our DFT code, with the learned potential PET-MAD choosing the steps (68 atoms): 941 s on 16 vCPUs (AMD EPYC).", "rev-vdW-DF2 relaxation of a slab in our DFT code (64 atoms): 27 s on 16 vCPUs (AMD EPYC).", "rev-vdW-DF2 single point on a slab in our DFT code, with a search for lower electronic states, 3 runs (64 to 68 atoms): 21 to 397 s each on 16 vCPUs (AMD EPYC).", "r²SCAN+rVV10 single point on a slab in our DFT code, with a search for lower electronic states, 2 runs (64 to 68 atoms): 103 to 215 s each on 16 vCPUs (AMD EPYC).", "optB88-vdW single point on a slab in our DFT code, with a search for lower electronic states, 2 runs (64 to 68 atoms): 43 to 76 s each on 16 vCPUs (AMD EPYC).", "RPBE single point on a slab in our DFT code, with a search for lower electronic states, 2 runs (64 to 68 atoms): 26 to 37 s each on 16 vCPUs (AMD EPYC).", "searches for saddles and their ends with a learned potential, and not DFT (68 atoms): 8 s on one shared H100.", "rev-vdW-DF2 force constants of an adsorbate by finite differences in our DFT code (68 atoms): 348 s on 16 vCPUs (AMD EPYC)."]}